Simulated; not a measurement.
{"formula": "Ba2SeS", "space_group": "R-3m", "property": "band gap under pressure", "method": {"name": "r²SCAN+rVV10, from cells of slightly less and more volume with the shape and atoms relaxed, at 0 K", "program": "dft", "known_error": "In our tests of r²SCAN on nine mostly stiff crystals without moments, the gap's dE/d ln V was on average 1.0 eV from the measured one and its dE/dP 7 meV per GPa, though a soft crystal's error per GPa can be many times that."}, "notes": ["The remaining notes are on the crystal's structure and ground state.", "The gap in r²SCAN+rVV10 is typically 20 to 30% too narrow, by our tests."], "structure": {"cell": {"a": 4.595, "c": 22.526}, "sites": [["Ba", "6c", 0, 0, 0.2473], ["Se", "3a", 0, 0, 0], ["S", "3b", 0, 0, 0.5]], "relaxed_in": "r²SCAN+rVV10", "starting_structure": "a calculated one from the Alexandria database"}, "values": {"gap_slope_with_pressure_meV_per_GPa": -35.8, "gap_slope_with_log_volume_eV": 1.56, "least_direct_gap_slope_with_log_volume_eV": 2.05, "hydrostatic_bulk_modulus_GPa": 43.5}, "ground_state": {"method": "r²SCAN+rVV10", "program": "dft", "energy_above_hull_meV_per_atom": 4, "band_gap_eV": 2.36, "magnetic_order": "none"}, "notes_on_the_results": {"notes": ["With 2% less and more volume (steps of 0.02 in ln V), and the shape and atoms relaxed, the pressure changes by +0.91 and −0.83 GPa, which is a bulk modulus of 43.5 GPa. Each 1% of volume changes a by 0.34% and c by 0.33%.", "The r²SCAN+rVV10 gap changes by −32 meV when squeezed and by +30 meV when stretched, so dE/d ln V is 1.56 eV and dE/dP is −35.8 meV per GPa.", "The least direct gap changes by −43 meV when squeezed and by +39 meV when stretched, so its dE/d ln V is 2.05 eV and its dE/dP is −47.1 meV per GPa."]}, "run_times": {"this_property": ["r²SCAN+rVV10 relaxation in a fixed cell, 5 runs (4 atoms, 256 k-points): from 8 s to 9 s (both of those: 1 step) on 4 vCPUs (AMD EPYC), summing to 42 s.", "r²SCAN+rVV10 single point with band energies, 3 runs (4 atoms, 64 k-points, bands at 39 k-points): 7 to 9 s each on 4 vCPUs (AMD EPYC), summing to 24 s.", "Together these used 4.4 vCPU-minutes."]}}